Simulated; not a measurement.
{"formula": "Fe3Al", "space_group": "P4/mmm", "property": "magnetic moments under pressure", "method": {"name": "r²SCAN, from cells of slightly less and more volume with the shape and atoms relaxed, at 0 K", "program": "dft", "known_error": "In our tests of r²SCAN on three strongly magnetic metals, the net moment's fall with pressure was within 12% of the measured one in two of them, but three times too small in YFe₂, and in 29 crystals whose d ln m/d ln V was 1 or more, another meta-GGA found no magnetic order in half, and typically differed by a factor of two in the rest."}, "notes": ["The remaining notes are on the crystal's structure and ground state.", "r²SCAN puts the magnetic metals Cr, Fe and Co too low in energy beside many of their compounds, so one that has been made can seem unstable, most of all where that element is among its competing phases.", "r²SCAN can give a metal moments that are too large, or that the real one lacks, and can choose the wrong order."], "caution": "The crystal's structure or ground state is in some doubt; see the notes after the results.", "structure": {"cell": {"a": 3.02, "c": 5.355}, "sites": [["Fe", "1a", 0, 0, 0], ["Fe", "2h", 0.5, 0.5, 0.2387], ["Al", "1b", 0, 0, 0.5]], "relaxed_in": "r²SCAN", "starting_structure": "a calculated one from the Alexandria database"}, "values": {"log_moment_slope_with_log_volume": 0.68, "hydrostatic_bulk_modulus_GPa": 151}, "measured": ["Measured on Fe3Al (Fm-3m): bulk modulus 147 GPa (sound velocities).", "Measured on Fe3Al (Fm-3m): bulk modulus 144 GPa (single crystal, single-crystal elastic constants)."], "ground_state": {"method": "r²SCAN", "program": "dft", "energy_above_hull_meV_per_atom": 49, "magnetic_order": "ferromagnetic"}, "notes_on_the_results": {"notes": ["With 2% less and more volume (steps of 0.02 in ln V), and the shape and atoms relaxed, in the same magnetic order, the pressure changes by +3.13 and −2.93 GPa, which is a bulk modulus of 151 GPa. Each 1% of volume changes a by 0.34% and c by 0.33%.", "The integral of the spin density's size, which is 2.13 μB per atom, changes by −1.43% when squeezed and by +1.29% when stretched, so d ln m/d ln V is 0.68. The net moment changes by −0.091 and +0.078 μB per formula unit.", "The remaining notes are on the crystal's structure and ground state.", "The crystal lies 49 meV per atom above another structure of this formula, one from our own calculations in space group R-3m."]}, "run_times": {"this_property": ["r²SCAN relaxation in a fixed cell, 5 runs (4 atoms, 4,356 k-points, spin-polarised): from 12 s (1 step) to 21 s (3 steps) on 16 vCPUs, summing to 77 s."]}}